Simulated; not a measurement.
{"material": "amorphous Ge₂₈S₅₂Se₂₀", "nominal_atomic_percent": {"Ge": 28.0, "S": 52.0, "Se": 20.0}, "how_its_cells_were_made": "A learned potential (a NEP) cooled 6 melts of about 100 atoms (starting temperature 1200 K) at 0.7 K/ps, under 0.3 GPa, and another, PET-MAD, annealed them. VASP, in r²SCAN+rVV10 without spin, then relaxed each glass's atoms and volume at 0 K. The melts were cooled under a load, which was chosen to bring six trial glasses near their measured densities. So fast a quench leaves more disorder than a real glass has, and the composition may really crystallise or unmix.", "cell": "Number 3 of 6. One cell's values scatter about the glass's.", "atoms_in_the_cell": {"Ge": 28, "S": 52, "Se": 20}, "structure": {"method": "A learned potential's quench, last relaxed in r²SCAN+rVV10 by our DFT code.", "cubic_cell_side_angstrom": 14.146, "positions_angstrom": {"Ge": [[5.61, 2.75, 12.73], [3.99, 7.98, 0.7], [13.11, 13.42, 2.42], [10.46, 3.12, 5.51], [11.34, 10.33, 3.53], [0.63, 5.47, 6.12], [1.66, 12.77, 3.48], [6.5, 0.12, 6.61], [5.53, 9.53, 10.22], [7.97, 0.02, 13.17], [8.48, 10.86, 11.37], [12.58, 4.48, 7.85], [10.02, 7.63, 10.82], [8.2, 5.63, 5.37], [11.84, 5.34, 11.32], [2.23, 1.1, 9.69], [10.61, 13.62, 11.09], [4.91, 2.22, 9.3], [4.26, 12.07, 4.78], [7.73, 7.67, 8.07], [0.9, 8.9, 13.58], [13.79, 13.74, 9.97], [9.42, 13.7, 5.98], [4.45, 5.13, 14.07], [8.31, 8.42, 4.8], [11.08, 1.15, 0.02], [12.61, 8.23, 0.94], [1.56, 10.97, 10.86]], "S": [[5.63, 10.88, 1.89], [4.27, 0.23, 10.05], [1.5, 8.81, 11.43], [10.66, 3.21, 13.39], [2.84, 3.04, 2.94], [11.24, 12.22, 2.27], [8.76, 8.82, 12.24], [11.85, 13.6, 12.95], [4.87, 12.74, 6.84], [12.95, 6.5, 6.99], [13.13, 4.15, 9.97], [12.59, 1.33, 1.64], [3.73, 6.05, 1.82], [14.09, 13.92, 4.36], [11.78, 0.39, 9.43], [5.98, 10.94, 3.93], [6.52, 4.28, 14.08], [10.33, 11.55, 10.36], [0.76, 0.95, 11.35], [12.79, 8.67, 3.14], [3.87, 9.32, 8.76], [7.13, 9.22, 6.56], [7.49, 5.53, 7.47], [4.99, 9.9, 12.37], [6.92, 6.84, 3.98], [0.75, 12.47, 1.48], [2.87, 3.16, 9.17], [3.67, 13.74, 3.42], [12.21, 7.55, 11.31], [9.82, 6.06, 2.05], [0.19, 6.94, 0.24], [9.62, 5.42, 11.04], [8.27, 13.82, 7.9], [13.57, 11.64, 10.68], [6.35, 3.24, 10.67], [2.49, 9.61, 0.85], [5.84, 0.63, 13.39], [3.58, 2.89, 4.81], [4.26, 7.0, 12.84], [11.89, 4.32, 4.25], [0.91, 5.79, 3.9], [12.41, 4.31, 13.25], [8.77, 0.72, 11.22], [13.15, 10.05, 13.88], [9.0, 0.89, 0.81], [5.95, 8.93, 1.36], [7.01, 11.1, 9.7], [10.47, 3.82, 7.63], [11.96, 10.88, 5.6], [2.51, 12.16, 12.52], [9.94, 7.05, 5.44], [4.54, 11.89, 12.3]], "Se": [[10.98, 4.16, 2.25], [4.3, 5.73, 7.13], [8.05, 11.83, 13.49], [2.15, 6.74, 7.36], [7.59, 0.04, 4.51], [0.07, 3.23, 6.67], [10.08, 11.48, 6.54], [0.72, 3.77, 3.09], [4.57, 4.98, 4.98], [9.95, 8.34, 8.61], [6.34, 7.33, 9.95], [9.02, 9.95, 3.14], [2.68, 11.18, 8.78], [11.28, 0.89, 5.47], [5.86, 2.35, 7.14], [2.2, 10.9, 4.83], [8.29, 3.4, 4.63], [3.32, 3.26, 13.14], [10.54, 7.21, 0.34], [1.04, 13.97, 8.07]]}}, "density": {"method": "The volume that VASP's r²SCAN+rVV10 gave after the learned potential's quench.", "known_error": "It was about 4% under the measured density in 32 chalcogenide glasses and films.", "g_per_cm3": 3.1}, "thermal_conductivity": {"method": "Calculated by the harmonic theory of Allen and Feldman, in r²SCAN+rVV10 without spin, by our plane-wave PAW DFT code. That relaxed the cell's atoms again at its volume, to 0.003 eV/Å, and found its force constants by perturbation theory, at 300 eV and Γ. They were interpolated to 4×4×4 wavevectors, with the long-ranged forces of the Born charges. A mode's diffusivity sums its couplings to the others by the heat flux, and we gave that sum's delta function a Gaussian's standard deviation of 0.57 meV, which is four spacings of the lower half of the modes. The modes have Bose–Einstein statistics, and the structure is frozen at every temperature. Anharmonicity, the long free paths of sound waves, any electrons' heat and a film's interfaces are left out.", "known_error": "It usually reads low, and it failed its check on changes. For about 35 chalcogenide glasses and films at room temperature, it gave a median of about 0.75 of the measured value, and 0.6 to 1.15 for eight in ten. Most bulk selenides read about 0.7, as did Ge₂Sb₂Te₅, the best-measured film, while one laboratory's films and two Te-rich glasses mostly read high. It followed the changes among bulk Ge–Ga–Se glasses, but among like tellurides it did worse than assuming none. Other temperatures are unchecked, and many such glasses soften or crystallise below 600 K.", "at_300_k_w_per_m_k": 0.187, "along_x_y_and_z_at_300_k_w_per_m_k": [0.215, 0.189, 0.158], "by_temperature_w_per_m_k": {"100 K": 0.154, "150 K": 0.171, "200 K": 0.179, "250 K": 0.184, "300 K": 0.187, "400 K": 0.191, "500 K": 0.192, "600 K": 0.193}}, "dielectric_response": {"method": "Perturbation theory in r²SCAN+rVV10 by our DFT code, on one shifted k-point, with the ions' part from the harmonic modes at Γ. One soft mode can dominate that part in a cell.", "known_error": "These weren't checked against measurements, and defect levels in a quenched cell's gap can inflate them. In 99 chalcogenide cells the electronic constant was a median 6% above that of a method in VASP, and the static one 9%.", "electronic_dielectric_constant": 4.91, "static_dielectric_constant": 6.5, "mean_born_charges_e": {"Ge": 2.51, "S": -1.11, "Se": -0.62}}, "run_times": ["r²SCAN+rVV10 relaxation, perturbation theory with a field and Allen–Feldman sums in our DFT code (100 atoms): 798 s on 16 vCPUs (AMD EPYC)."]}